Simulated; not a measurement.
{"formula": "NaMg3Al6Si6O18(BO3)3(OH)4", "space_group": "R3m", "property": "Bader charges", "method": {"name": "r²SCAN, with Bader's analysis of the density", "program": "our DFT code", "known_error": "In our tests on over 100 crystals, our DFT code's and VASP's mean charges of an element differed by 0.01 e in the median, and by about 0.3 e at most, in perchlorates, where our DFT code's match a calculation with all the electrons."}, "notes": ["Sites are numbered by element in the order of the structure's list, and are given only where an element's atoms differ by 0.05 e or more.", "A Bader charge is not an oxidation state: in a salt it's usually smaller, and in an alloy it also counts how the atoms share the space.", "Our own script averages the atoms' charges, and gives any maximum of the density on a bond between two like atoms of a non-metal or metalloid to those atoms.", "The remaining notes are on the crystal's structure and ground state.", "The gap in r²SCAN is typically 20 to 30% too narrow, by our tests."], "structure": {"cell": {"a": 15.968, "c": 7.185}, "sites": [["Na", "3a", 0, 0, 0.0007], ["Mg", "9b", 0.0632, 0.9368, 0.6303], ["Al", "18c", 0.0352, 0.405, 0.3109], ["H", "3a", 0, 0, 0.3476], ["H", "9b", 0.1346, 0.8654, 0.8797], ["Si", "18c", 0.0018, 0.1923, 0.259], ["B", "9b", 0.2233, 0.7767, 0.47], ["O", "3a", 0, 0, 0.4801], ["O", "9b", 0.0925, 0.9075, 0.1688], ["O", "9b", 0.1351, 0.8649, 0.7453], ["O", "9b", 0.2405, 0.7595, 0.8562], ["O", "9b", 0.2716, 0.7284, 0.4459], ["O", "18c", 0.0093, 0.1984, 0.4809], ["O", "18c", 0.0483, 0.3811, 0.8422], ["O", "18c", 0.1228, 0.3952, 0.4809]], "relaxed_in": "r²SCAN", "starting_structure": "a calculated one from the Materials Cloud three-dimensional crystals database, as copied in the data set Massive Atomic Diversity"}, "values": {"mean_charges_e": {"Na": 0.9, "Mg": 1.76, "Al": 2.61, "H": 0.58, "Si": 3.34, "B": 2.44, "O": -1.66}, "charges_of_unlike_sites_e": {"H1": 0.54, "H2": 0.6, "O1": -1.42, "O2": -1.69, "O3": -1.47, "O4": -1.7, "O5": -1.66, "O6": -1.69, "O7": -1.7, "O8": -1.69}, "mean_basin_volumes_Å3": {"Na": 8.8, "Mg": 4.5, "Al": 3.2, "H": 2.8, "Si": 2.7, "B": 1.4, "O": 14.7}}, "ground_state": {"method": "r²SCAN", "program": "our DFT code", "energy_above_hull_meV_per_atom": 0, "magnetic_order": "none"}, "run_times": {"this_property": ["Our DFT code, r²SCAN single point with Bader charges (54 atoms, 112 k-points): 31 s on 16 vCPUs (AMD EPYC)."]}}